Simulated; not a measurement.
{"formula": "La2MgRhO6", "space_group": "P2_1/c", "property": "lattice thermal conductivity", "of": {"temperature_K": 600}, "method": {"name": "the phonons' Boltzmann equation with three-phonon, four-phonon and isotope scattering but none by electrons or spins, and wave-like tunnelling between branches, on forces from r²SCAN", "program": "The DFT code, phono3py 4.13 and FourPhonon 1.3, with our own scripts for the force constants", "known_error": "Our test against measurement left out runs that failed such a check."}, "notes": ["The supercells' electrons are smeared by 0.2 eV, which weakens any anomaly that comes from the Fermi surface.", "Wavevectors q are in the reciprocal axes of the conventional cell.", "The remaining notes are on the crystal's structure and ground state.", "r²SCAN can choose the wrong magnetic order, or give one to a crystal that really has none."], "caution": "Some of these results are doubtful; see the notes after them.", "structure": {"cell": {"a": 5.583, "b": 5.622, "c": 9.594, "beta": 125.21}, "sites": [["La", "4e", 0.2393, 0.0389, 0.7487], ["Mg", "2a", 0, 0, 0], ["Rh", "2d", 0.5, 0, 0.5], ["O", "4e", 0.1672, 0.2113, 0.4549], ["O", "4e", 0.2532, 0.7176, 0.459], ["O", "4e", 0.3319, 0.0162, 0.2538]], "relaxed_in": "r²SCAN", "starting_structure": "a measured one from the Crystallography Open Database"}, "values": {"conductivity_W_per_m_K": null}, "ground_state": {"method": "r²SCAN", "program": "dft", "energy_above_hull_meV_per_atom": 0, "magnetic_order": "ferromagnetic", "kind_of_order_is_decided_in_this_method": false}, "notes_on_the_results": {"notes": ["The conductivity isn't settled, since the fitted force constants miss the cubic forces by 25.7%, where the limit is 25%. That is a failure of the fit, which in a magnet or a metal can come of the electrons changing their state as the atoms move.", "The solution itself came to 2.31 W/(m K), as a mean over directions. That and the figures below may be far off, and count as no values. The force constants were fitted to the forces in 70 randomly displaced supercells, without the long-range forces of Born charges, which need a gap.", "By direction, the solution came to 2.41 W/(m K) along a, 2.04 along b and 2.37 along c, and its principal values are 2.04, 2.35 and 2.53. The lowest lies along b.", "The forces are those of the ferromagnetic state that was calculated, at 0 K. Heat that the spins carry is left out, and so is their scattering of phonons. That scattering would lower the lattice's part, above all where the spins are disordered. In r²SCAN the crystal has no gap, or one of under 0.1 eV. Heat that electrons carry, which is most of a good metal's, is left out, and so is their scattering of phonons. In our test, InAs, InSb and black phosphorus, whose calculated gaps are under 0.1 eV, came within 13% of their measured conductivities. Cu, TiC and θ-TaN came within 15% of the lattice's part in published calculations that have that scattering, but W was 4 times as high. Al was about 2 to 3.5 times as high as published even without it. TiN, HfN, TaC and NbC, which were checked for their high values, were 4 to 9 times as high as published lattice parts.", "The heat capacity is 3.17 MJ/(m³ K). In displacements as large as classical thermal motion's, the cubic forces are 21% of the harmonic ones. The strongest bonds set that figure, which says little of a loosely held atom. Over all the modes, most of which carry little heat, the phonons' widths are on average 5.0% of their frequencies. Four-phonon collisions make 9% of the scattering of those that carry the heat.", "Half of the heat is carried by phonons below 53 cm⁻¹, and nine tenths below 189, in a spectrum that reaches 674. Half is carried by free paths of over 20 nm, in modes that hold 0.41% of the heat capacity. Half is carried by phonons that are faster than 2.9 km/s, and half by those that live longer than 6.6 ps. These medians follow whichever modes still carry the heat, so more scattering can raise them.", "By frequency, in steps of 50 cm⁻¹ from zero, the shares of the heat are 44, 40, 4, 3, 1, 1, 2 and 1%, with 4% above 400. By branch, counted from the lowest at each wavevector, the first 6 carry 23, 30, 26, 2, 3 and 1%, and the other 54 together 16%.", "These are the 8 modes with the largest shares of the heat on this mesh of 405 wavevectors, each with its number of equivalent wavevectors, its frequency, speed and lifetime, and their joint share: branch 3 at q = (1/9, 0, 0), ×2, 49 cm⁻¹, 5.6 km/s, 16 ps, 4.4%; branch 3 at q = (1/9, 0, −1/5), ×2, 46 cm⁻¹, 5.7 km/s, 15 ps, 4.1%; branch 3 at q = (1/9, 1/9, −1/5), ×4, 58 cm⁻¹, 5.2 km/s, 7.5 ps, 2.9%; branch 3 at q = (1/9, 1/9, 0), ×4, 60 cm⁻¹, 5.0 km/s, 7.6 ps, 2.8%; branch 3 at q = (0, 0, 1/5), ×2, 52 cm⁻¹, 5.7 km/s, 8.8 ps, 2.6%; branch 3 at q = (0, 1/9, 0), ×2, 36 cm⁻¹, 5.0 km/s, 13 ps, 2.5%; branch 2 at q = (0, 0, 1/5), ×2, 28 cm⁻¹, 3.2 km/s, 26 ps, 2.4%; branch 3 at q = (0, 1/9, 1/5), ×4, 62 cm⁻¹, 5.0 km/s, 6.5 ps, 2.4%. The modes nearest Γ also stand for the longer waves that the mesh misses, so their shares, and those of the lowest frequencies, depend on the mesh.", "It would be 8% higher without four-phonon scattering, the same with one isotope of each element, and the same by relaxation times, which treat every collision as resisting the flow. Tunnelling between modes gives 22% of it, or 0.51 W/(m K), which is left out of the shares of the heat above. Our own correction for the longest sound waves, which phono3py's mesh samples poorly, gives 14% of the conductivity. In grains of 100 nm, whose walls scatter every phonon, it is 1.89 W/(m K), or 82% as much. Of the heat in those grains, tunnelling aside, half is carried below 60 cm⁻¹ and nine tenths below 292, and the lowest three branches carry 72%. With the bulk crystal's tunnelling, the conductivity within such a grain is 1.94 W/(m K) along a, 1.72 along b and 1.93 along c. Tunnelling isn't calculated again for the mean values without four-phonon scattering, with one isotope of each element and in grains, but is held at 0.51 W/(m K).", "By the fitted force constants, the lowest optical mode at Γ is 80 cm⁻¹, with 90% of its kinetic energy on La; and the lowest mode of the waves that double the cell, at q = (0, 0, 1/2), is 63 cm⁻¹, with 71% of its kinetic energy on La, 14% on O and 12% on Rh.", "At 600 K its phonons are strongly damped. Heat then also shifts their frequencies, which is left out, and can change the value by a third or more.", "A separate calculation of its harmonic spectrum, by frozen waves, found no imaginary mode at its own wavevectors.", "The remaining notes are on the crystal's structure and ground state.", "The magnetic order is undecided, since the lowest states are too close to rank with confidence.", "The gap depends on the order: in r²SCAN and on the same k-points, another state, with opposed spins and no net moment, has a gap of 0.28 eV.", "Without a U, the gap in r²SCAN of a compound with moments on an open d shell can be several times too narrow.", "The ground state leaves out spin–orbit coupling, which is strong on Rh, and can change or remove the moments, and with them the order and any gap."]}, "run_times": {"this_property": ["Drawing of randomly displaced supercells: 2 s on 4 vCPUs (AMD EPYC).", "r²SCAN single point, 74 runs (spin-polarised): from 65 s (60 atoms, 3×3×3 k-mesh) to 5.0 min (100 atoms, 36 k-points) on 16 vCPUs (AMD EPYC), summing to 3.3 h.", "phono3py and FourPhonon, phonon Boltzmann transport with three-phonon scattering and randomly sampled four-phonon processes, after a fit of force constants to given forces (20 atoms, 405 three-phonon q-points): 5.6 min on 16 vCPUs (Intel Xeon).", "Together these used 54 vCPU-hours."]}}